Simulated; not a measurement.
{"material": "amorphous SiO₂/largely crystalline HfO₂ with an oxide layer of 50% Ce and 50% Cs, at 3.6×10¹⁴ cations/cm²", "family": "thinner and thicker dipole layers between amorphous silica and largely crystalline hafnia", "design": {"dopant": "Ce", "codopant": "Cs", "share": 50, "cations": 4}, "added_cations_1e14_per_cm2": {"Ce": 1.81, "Cs": 1.81}, "method": "Learned potentials made this structure. NEP89 quenched the two films, and PET-MAD relaxed them, and then, with every mass set to 25 u, melted the middle of the stack at 5000 K, held it at 3200 K for 4.5 ps, cooled it to 1400 K in 9 ps and then to 100 K, and relaxed it. r²SCAN at 500 eV (PAW, Γ point, dipole correction) then relaxed it for up to 12 steps, towards 0.12 eV/Å. Atoms tagged 0 stayed where the potentials put them, and those tagged 2 moved as one body. The undoped stacks' and crystalline oxides' values were calculated beforehand in the DFT code, with the same PAW files. A threshold shift is the vacuum step of a blank, which is the same stack with a layer of HfO₂, less this stack's. The blank's layer has as many cations as this one. What HSE06 adds to the blank is taken from a blank with eight. No cell was tested for whether bonds still join the silica to the hafnia.", "check_against_measurements": "At this dose the method failed its check. With La, Al and Y, mean shifts from the blank were 0.165 V off, where predicting no shift gives 0.166, though the three came out in the measured order. From the stack with no layer, which wasn't the check's zero, they were 0.05 V off. The measured values were interpolated or scaled from other doses, and the other elements and quantities are unchecked at this one. No measured shift was compared for Ce. No measured shift was compared for Cs.", "limits": "There is no silicon channel, gate metal or fixed charge, and the layer was put at the interface by hand. The potentials have no explicit long-range electrostatics. PET-MAD's energies favour large dipoles more than r²SCAN's do, so it probably exaggerates differences between layers. The slab's free faces can set its gap. The melt's height is fixed by an assumed volume for each oxide, which the added thickness mostly repeats.", "note": "This is one small glass. Its step scatters from glass to glass by 0.6 to 1.2 V, depending on the layer, so only the mean of many is a prediction. A state's shares are as the DFT code divides it among the atoms, and another division would give other shares.", "zero_of_the_shifts": "The blank only adds HfO₂ to HfO₂, which should shift nothing, yet its vacuum step lies 0.21 ± 0.05 V from that of the stack with no layer, for an unknown cause. So the zero of these shifts is unsure by about that much, and those from the blank were mostly more negative than the measured ones.", "threshold_shift_of_all_cells_V": {"mean": -0.886, "standard_error": 0.075, "cells": 119, "mean_from_the_stack_with_no_layer": -0.658}, "r2SCAN": {"vacuum_step_hafnia_less_silica_eV": -0.621, "slab_gap_eV": 1.305, "highest_filled_state_shares": {"O": 0.94, "Si": 0.0, "Hf": 0.06, "Ce": 0.0, "Cs": 0.0}, "lowest_empty_state_shares": {"O": 0.03, "Si": 0.0, "Hf": 0.0, "Ce": 0.96, "Cs": 0.0}, "threshold_shift_V": -1.039, "largest_force_left_eV_per_angstrom": 0.123, "dopants": {"Ce": {"effective_coordination_number": 3.63, "oxygen_bond_angstrom": 2.104, "share_of_its_oxygens_on_Si": 0.57, "share_of_its_oxygens_on_Hf": 0.29}, "Cs": {"effective_coordination_number": 7.37, "oxygen_bond_angstrom": 3.253, "share_of_its_oxygens_on_Si": 0.69, "share_of_its_oxygens_on_Hf": 0.44}}, "Si_O_Si_bridges": 41, "oxygens_on_one_Si": 14, "O_O_bonds": 0}, "structure_from_the_learned_potentials": {"cell_angstrom": [10.5, 10.5, 28.0], "elements": "O Si O O O O Si O O O Si O O O Si O O Si O Si O Si O O O Si O Si Si O Si Si O O O O Si O O O O O Si O O O O O Si Si Si Si O O O O O O O O Si O O Si Si Si O O Si O Si O O Hf O Hf Hf Hf Hf O Hf O Hf Hf O O Hf O Hf O Hf O Hf O O Hf O O O Hf O Hf O O O O O O O O O O Hf O O O O O O O O O O O Hf Hf Hf O Hf O O Hf O O O O Hf O Hf O Hf O O O Ce Ce O O O O Cs Cs O", "tags": "010100001001101001000101011101000010001111011110110101011011111010010011112211221221121212112222111112212221122121222111122212211112121112222121111111111", "positions_angstrom": [[2.121, 7.28, 5.145], [6.427, 9.511, 9.633], [10.264, 1.556, 7.88], [7.589, 6.356, 15.556], [2.691, 8.242, 7.634], [8.355, 8.876, 6.699], [4.831, 10.38, 6.028], [0.05, 10.174, 5.919], [10.454, 8.72, 11.687], [6.27, 8.581, 8.267], [0.687, 0.964, 6.656], [2.737, 9.775, 11.83], [1.413, 3.688, 9.784], [10.127, 7.461, 5.516], [1.216, 9.502, 12.538], [0.096, 8.623, 7.932], [5.405, 4.219, 6.295], [5.094, 4.873, 9.967], [1.073, 3.748, 7.485], [0.381, 2.865, 8.639], [3.674, 9.359, 5.45], [8.886, 3.193, 11.066], [3.021, 3.514, 5.622], [7.834, 9.107, 10.385], [0.8, 4.905, 5.161], [6.26, 6.495, 14.608], [1.119, 6.681, 15.603], [7.193, 2.966, 16.094], [0.868, 6.426, 5.728], [6.175, 5.776, 10.792], [1.425, 3.586, 5.909], [3.498, 0.993, 8.251], [4.831, 1.484, 5.554], [4.603, 10.494, 7.621], [6.414, 0.676, 9.514], [6.742, 6.724, 6.537], [9.913, 8.779, 6.469], [4.023, 2.496, 7.853], [3.24, 0.714, 9.787], [1.322, 5.373, 11.82], [8.993, 7.726, 17.013], [8.513, 4.75, 11.52], [6.857, 8.356, 6.781], [3.554, 5.103, 10.409], [1.715, 8.481, 13.763], [9.484, 3.168, 9.537], [8.332, 7.204, 12.04], [1.055, 6.288, 7.347], [0.978, 8.264, 15.245], [7.362, 5.856, 11.871], [1.317, 7.613, 8.237], [8.744, 8.821, 11.747], [0.813, 2.128, 5.506], [8.352, 9.835, 12.911], [2.126, 0.716, 7.399], [4.961, 1.103, 11.63], [5.45, 3.272, 10.098], [6.137, 9.443, 5.785], [7.509, 2.29, 11.251], [1.559, 6.738, 9.633], [3.981, 10.395, 10.995], [9.866, 2.596, 12.164], [6.607, 5.642, 13.266], [5.452, 5.758, 6.908], [6.086, 1.856, 10.622], [3.242, 7.932, 6.117], [4.287, 6.706, 6.301], [5.035, 9.249, 10.495], [4.372, 2.923, 6.31], [5.309, 5.519, 8.515], [1.911, 5.217, 10.319], [0.661, 0.385, 13.026], [4.497, 4.556, 19.01], [7.892, 6.006, 17.595], [2.608, 3.397, 20.834], [4.359, 4.811, 21.32], [4.392, 5.541, 17.164], [9.48, 3.336, 18.675], [4.358, 10.058, 21.333], [6.113, 5.923, 21.04], [6.224, 8.461, 18.773], [9.607, 3.393, 20.838], [0.858, 4.808, 21.32], [2.452, 8.567, 18.709], [2.64, 4.336, 17.082], [2.608, 0.671, 21.037], [9.587, 8.615, 18.732], [4.357, 8.684, 22.805], [0.901, 0.704, 17.009], [7.854, 3.435, 22.793], [7.785, 0.593, 17.529], [0.601, 2.108, 18.478], [9.609, 2.142, 22.422], [2.608, 8.645, 20.85], [4.355, 3.439, 22.791], [0.859, 10.056, 21.333], [6.688, 9.349, 17.021], [10.287, 4.495, 14.273], [8.635, 2.593, 16.838], [1.103, 5.722, 17.498], [7.81, 1.989, 19.081], [7.86, 4.809, 21.323], [0.858, 6.243, 22.851], [9.609, 10.266, 17.514], [4.359, 1.0, 22.85], [6.105, 3.398, 20.836], [6.106, 8.646, 20.85], [0.946, 4.517, 19.186], [7.801, 4.584, 19.181], [0.859, 0.998, 22.852], [0.861, 3.437, 22.791], [0.72, 7.317, 18.695], [2.609, 7.39, 22.429], [6.481, 4.258, 16.923], [7.864, 6.242, 22.854], [9.608, 0.666, 21.042], [6.11, 0.671, 21.04], [0.972, 9.845, 19.167], [6.36, 8.106, 14.355], [9.69, 4.993, 17.384], [2.705, 1.457, 17.185], [9.61, 5.921, 21.036], [9.606, 8.642, 20.849], [4.358, 6.244, 22.849], [6.014, 3.024, 18.8], [7.857, 10.056, 21.336], [6.109, 2.146, 22.421], [1.593, 9.203, 16.46], [2.647, 2.893, 18.612], [8.075, 0.181, 15.433], [6.21, 1.844, 16.876], [2.609, 2.147, 22.419], [4.396, 2.002, 19.103], [2.607, 5.923, 21.035], [3.024, 6.884, 17.708], [7.955, 7.309, 19.173], [8.026, 8.672, 15.392], [7.859, 0.997, 22.855], [9.61, 7.389, 22.429], [0.859, 8.684, 22.805], [6.11, 7.392, 22.431], [4.322, 9.277, 19.03], [7.854, 8.683, 22.807], [5.872, 6.744, 17.819], [9.222, 1.352, 13.885], [10.434, 6.053, 13.349], [9.938, 8.422, 14.715], [7.781, 9.841, 19.241], [4.883, 5.958, 15.257], [0.267, 1.483, 15.371], [4.569, 10.462, 15.104], [2.274, 2.902, 13.415], [7.388, 2.818, 14.537]]}, "structure_after_r2SCAN": {"cell_angstrom": [10.5, 10.5, 28.0], "elements": "O Si O O O O Si O O O Si O O O Si O O Si O Si O Si O O O Si O Si Si O Si Si O O O O Si O O O O O Si O O O O O Si Si Si Si O O O O O O O O Si O O Si Si Si O O Si O Si O O Hf O Hf Hf Hf Hf O Hf O Hf Hf O O Hf O Hf O Hf O Hf O O Hf O O O Hf O Hf O O O O O O O O O O Hf O O O O O O O O O O O Hf Hf Hf O Hf O O Hf O O O O Hf O Hf O Hf O O O Ce Ce O O O O Cs Cs O", "tags": "010100001001101001000101011101000010001111011110110101011011111010010011112211221221121212112222111112212221122121222111122212211112121112222121111111111", "positions_angstrom": [[2.121, 7.28, 5.145], [6.464, 9.486, 9.64], [10.264, 1.556, 7.88], [7.915, 6.102, 15.307], [2.691, 8.242, 7.634], [8.355, 8.876, 6.699], [4.831, 10.38, 6.028], [0.05, 10.174, 5.919], [10.501, 8.754, 11.546], [6.27, 8.581, 8.267], [0.687, 0.964, 6.656], [2.757, 9.743, 11.737], [1.406, 3.682, 9.788], [10.127, 7.461, 5.516], [1.271, 9.404, 12.468], [0.096, 8.623, 7.932], [5.405, 4.219, 6.295], [5.091, 4.825, 9.946], [1.073, 3.748, 7.485], [0.381, 2.865, 8.639], [3.674, 9.359, 5.45], [8.939, 3.066, 10.998], [3.021, 3.514, 5.622], [7.867, 9.112, 10.407], [0.8, 4.905, 5.161], [6.486, 6.279, 14.512], [1.374, 6.373, 15.382], [7.438, 2.837, 15.95], [0.868, 6.426, 5.728], [6.267, 5.658, 10.703], [1.425, 3.586, 5.909], [3.498, 0.993, 8.251], [4.831, 1.484, 5.554], [4.603, 10.494, 7.621], [6.423, 0.642, 9.474], [6.742, 6.724, 6.537], [9.913, 8.779, 6.469], [4.023, 2.496, 7.853], [3.278, 0.724, 9.786], [1.285, 5.338, 11.83], [9.22, 7.648, 16.794], [8.639, 4.61, 11.508], [6.857, 8.356, 6.781], [3.559, 5.079, 10.425], [1.877, 8.34, 13.59], [9.468, 3.178, 9.457], [8.465, 7.041, 11.831], [1.055, 6.288, 7.347], [1.169, 7.962, 15.032], [7.479, 5.729, 11.74], [1.317, 7.613, 8.237], [8.821, 8.674, 11.708], [0.813, 2.128, 5.506], [8.382, 9.416, 13.039], [2.126, 0.716, 7.399], [5.005, 1.056, 11.611], [5.41, 3.216, 10.073], [6.137, 9.443, 5.785], [7.523, 2.253, 11.172], [1.563, 6.729, 9.632], [4.019, 10.359, 10.963], [9.979, 2.394, 11.978], [6.756, 5.478, 13.131], [5.452, 5.758, 6.908], [6.099, 1.82, 10.581], [3.242, 7.932, 6.117], [4.287, 6.706, 6.301], [5.071, 9.21, 10.485], [4.372, 2.923, 6.31], [5.309, 5.519, 8.515], [1.902, 5.212, 10.334], [0.745, 0.254, 13.089], [4.852, 4.396, 18.896], [8.22, 5.864, 17.399], [2.944, 3.196, 20.657], [4.694, 4.61, 21.143], [4.712, 5.338, 17.059], [9.805, 3.164, 18.488], [4.694, 9.858, 21.157], [6.448, 5.722, 20.863], [6.549, 8.309, 18.57], [9.943, 3.193, 20.661], [1.194, 4.608, 21.143], [2.783, 8.344, 18.581], [2.986, 4.103, 16.969], [2.944, 0.47, 20.861], [9.897, 8.436, 18.532], [4.693, 8.484, 22.628], [1.254, 0.462, 16.944], [8.19, 3.235, 22.616], [8.087, 0.414, 17.348], [0.929, 1.928, 18.348], [9.945, 1.942, 22.245], [2.943, 8.444, 20.673], [4.69, 3.238, 22.614], [1.195, 9.856, 21.157], [6.941, 9.253, 16.82], [10.43, 3.959, 14.229], [8.929, 2.461, 16.599], [1.445, 5.517, 17.356], [8.162, 1.83, 18.885], [8.196, 4.608, 21.146], [1.194, 6.042, 22.674], [9.927, 10.156, 17.43], [4.695, 0.799, 22.673], [6.441, 3.198, 20.659], [6.442, 8.446, 20.673], [1.262, 4.331, 19.015], [8.149, 4.42, 18.994], [1.195, 0.798, 22.675], [1.197, 3.237, 22.614], [1.022, 7.122, 18.511], [2.944, 7.189, 22.252], [6.77, 4.113, 16.8], [8.2, 6.042, 22.677], [9.944, 0.465, 20.866], [6.446, 0.471, 20.863], [1.324, 9.646, 18.981], [6.471, 7.89, 14.329], [10.018, 4.838, 17.19], [3.077, 1.114, 17.192], [9.945, 5.72, 20.859], [9.942, 8.442, 20.672], [4.694, 6.043, 22.672], [6.357, 2.856, 18.651], [8.193, 9.856, 21.159], [6.444, 1.946, 22.244], [1.722, 8.931, 16.238], [2.98, 2.661, 18.486], [8.512, 0.065, 15.314], [6.506, 1.691, 16.714], [2.945, 1.947, 22.242], [4.756, 1.834, 18.977], [2.943, 5.722, 20.858], [3.325, 6.689, 17.529], [8.283, 7.131, 18.987], [8.245, 8.594, 15.059], [8.194, 0.797, 22.678], [9.946, 7.188, 22.252], [1.194, 8.484, 22.628], [6.446, 7.191, 22.254], [4.647, 9.071, 18.865], [8.19, 8.482, 22.63], [6.2, 6.602, 17.6], [9.642, 1.558, 14.032], [10.354, 5.644, 13.456], [10.121, 7.932, 14.454], [8.088, 9.661, 19.059], [5.14, 5.664, 15.142], [0.765, 1.473, 15.381], [4.736, 10.267, 15.0], [2.636, 2.831, 13.116], [7.606, 2.754, 14.384]]}, "run_times": ["melt and quench of 2 cells with the learned potential PET-MAD, 64 runs (153 atoms): 3,071 to 5,132 s each on 4 vCPUs (AMD EPYC, Intel Xeon).", "r²SCAN relaxation, 125 runs (153 atoms): 310 to 4,930 s each on 16 vCPUs (AMD EPYC, Intel Xeon).", "HSE06 single point, 4 runs (153 atoms): 398 to 984 s each on 16 vCPUs (AMD EPYC, Intel Xeon).", "r²SCAN relaxation, with no result as it passed its time limit: 21,604 s on 16 vCPUs (AMD EPYC)."]}